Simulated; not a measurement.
{"formula": "Ni(SO4)2", "space_group": "R3", "property": "relaxed structure and formation energy", "method": {"name": "r²SCAN+U (U = 2.4 eV on Ni)", "program": "dft", "known_error": "On oxides and halides with a U in our tests, it missed measured formation enthalpies by 0.03 eV per atom and volumes by 1% on average. Its competing phases and elements may have used any of our builds. Put on one zero, their energies agreed within 0.13 meV per atom in nine of ten, but about one magnetic run in fifty ended in another state."}, "notes": ["A learned potential took the relaxation's first steps, and DFT finished it. No distortion of lower symmetry was looked for, except any that an order of spins or orbitals brings, so the crystal may be unstable against one.", "The hull is built from a list of measured and predicted phases of these elements, in the same method. Most of those were relaxed by a learned potential and then loosely by DFT, which in a few left the potential's cell as it was.", "The energies of the metals with a U, and of O₂, F₂ and Cl₂, each have a shift that is fitted to measured formation enthalpies.", "A label such as Ni1 counts that element's sites, in the structure's order.", "The formation energy is relative to Ni's fitted energy, orthorhombic S₈ and O₂'s fitted energy.", "In our tests on oxides, the gap in r²SCAN with a U missed measured ones by 0.5 eV on average, and was about as often too wide as too narrow.", "r²SCAN+U can choose the wrong magnetic order, or give one to a crystal that really has none."], "caution": "Some of these results are doubtful; see the notes after them.", "values": {"formation_energy_eV_per_atom": -1.153, "energy_above_hull_meV_per_atom": 165, "band_gap_eV": 0.41, "gap_is_direct": false, "least_direct_gap_eV": 0.42, "density_g_per_cm3": 2.78, "volume_Å3_per_atom": 13.6, "magnetic_order": "ferrimagnetic", "kind_of_order_is_decided_in_this_method": true, "net_moment_μB_per_formula_unit": 2.67, "dimensions_of_bonding": 3, "is_polar": true, "nearest_neighbours_Å": {"S–O": 1.45, "Ni–O": 2.01}, "neighbours": {"Ni1, Ni2 and Ni3": "6 O at 2.01 to 2.06 Å [NiO₆ octahedron, angles 83 to 99°]", "S1 and S2": "4 O at 1.45 to 1.50 Å", "O1, O2, O3, O4, O7 and O8": "1 S at 1.45 to 1.49 Å and 1 Ni at 2.01 to 2.06 Å (S–O–Ni 134 to 152°)", "O5 and O6": "1 S at 1.50 Å"}, "lowest_mixture_of_other_formulas": [{"formula": "NiS2O7", "space_group": "P2_1", "share_of_atoms": 0.909, "formation_energy_eV_per_atom": -1.45, "structure_is_from": "our own calculations"}, {"formula": "O2", "share_of_atoms": 0.091}], "energy_above_that_mixture_meV_per_atom": 165}, "structure": {"cell": {"a": 8.254, "c": 22.818}, "sites": [["Ni", "3a", 0, 0, 0], ["Ni", "3a", 0, 0, 0.2023], ["Ni", "3a", 0, 0, 0.5119], ["S", "9b", -0.0022, 0.7113, 0.1068], ["S", "9b", 0.0337, 0.3664, 0.2698], ["O", "9b", 0.0063, 0.7968, 0.0507], ["O", "9b", 0.0509, 0.2178, 0.9456], ["O", "9b", 0.0903, 0.234, 0.56], ["O", "9b", 0.0883, 0.2298, 0.2534], ["O", "9b", 0.1447, 0.4698, 0.3226], ["O", "9b", 0.1642, 0.7311, 0.4359], ["O", "9b", 0.1889, 0.7561, 0.8191], ["O", "9b", 0.1865, 0.7432, 0.1231]], "relaxed_in": "r²SCAN+U (U = 2.4 eV on Ni)", "before_relaxation": {"source": "a calculated one from the Materials Project", "space_group": "R3", "cell": {"a": 8.306, "c": 22.602}, "sites": [["Ni", "3a", 0, 0, 0], ["Ni", "3a", 0, 0, 0.2047], ["Ni", "3a", 0, 0, 0.5071], ["S", "9b", 0.0053, 0.71, 0.1074], ["S", "9b", 0.0407, 0.3737, 0.2711], ["O", "9b", 0.0047, 0.7911, 0.0491], ["O", "9b", 0.0427, 0.2139, 0.9437], ["O", "9b", 0.0821, 0.2312, 0.557], ["O", "9b", 0.0913, 0.2302, 0.2571], ["O", "9b", 0.1381, 0.4636, 0.3269], ["O", "9b", 0.1602, 0.7167, 0.4388], ["O", "9b", 0.1858, 0.7469, 0.8205], ["O", "9b", 0.2012, 0.7677, 0.1216]]}}, "notes_on_the_results": {"notes": ["Through its 6 O, each Ni shares corners with 6 S. Through its 4 O, each S shares corners with 3 Ni.", "No other structure of this formula was found to lie lower.", "Occupations of the d shells' natural orbitals, out of 1 for each spin, with U = 2.4 eV on Ni: Ni1, majority 1.00 × 3, 0.99 × 2 and minority 0.99 × 3, 0.11 × 2; Ni2, majority 1.00 × 3, 0.98 × 2 and minority 1.00 × 3, 0.12 × 2; Ni3, majority 1.00 × 3, 0.99 × 2 and minority 0.97 × 3, 0.13 × 2.", "The electrons with a U may settle in several states, and this is the lowest that a search found in this cell.", "The band gap is indirect, from the zone-boundary point k = (0.5, 0, 0.5) to Γ. Both edges of the gap belong to the minority spin. The least direct gap within one spin lies at a point near k = (0, 0, 1). Here k is in the reciprocal axes of the conventional cell."]}, "run_times": {"relaxation_and_ground_state": ["The learned potential PET-OMat, first guess at the structure, which DFT may not use (33 atoms): 14 s on 4 vCPUs (AMD EPYC).", "r²SCAN+U single point, 23 runs: from 7 s (33 atoms, 3×3×3 k-mesh, spin-polarised, light settings) to 77 s (33 atoms, 98 k-points, spin-polarised) on 16 vCPUs, summing to 12 min.", "r²SCAN+U single point, 3 runs (33 atoms, light settings): from 36 s to 46 s (both of those: 16 k-points, spin-polarised) on 4 vCPUs (Intel Xeon), summing to 2.0 min.", "r²SCAN+U search for the lowest filling of the orbitals, 2 runs (33 atoms, 9 k-points, spin-polarised, light settings): 31 s to 16 min each on 4 vCPUs.", "r²SCAN+U relaxation, 3 runs (33 atoms): from 23 s (50 k-points, 8 steps) to 88 s (98 k-points, spin-polarised, 11 steps) on 16 vCPUs, summing to 2.6 min.", "r²SCAN+U single point with band energies, 2 runs (33 atoms, 98 k-points, spin-polarised): 83 s (bands at 71 k-points) and 97 s (bands at 37 k-points) on 16 vCPUs (Intel Xeon).", "Together these used 6.0 vCPU-hours."]}}